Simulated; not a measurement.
{"formula": "Zr9Mo4O3", "space_group": "P6_3/mmc", "property": "relaxed structure and formation energy", "method": {"name": "r²SCAN", "program": "dft", "known_error": "On alloys and other crystals with few anions or none in our tests, it missed measured formation enthalpies by 0.05 eV per atom and volumes by 1.5% on average. Its competing phases and elements may have used one too. Put on one zero, their energies agreed within 0.13 meV per atom in nine of ten, but about one magnetic run in fifty ended in another state."}, "notes": ["A learned potential took the relaxation's first steps, and DFT finished it. No distortion of lower symmetry was looked for, except any that an order of spins or orbitals brings, so the crystal may be unstable against one.", "The hull is built from a list of measured and predicted phases of these elements, in the same method. Most of those were relaxed by a learned potential and then loosely by DFT, which in a few left the potential's cell as it was.", "In our tests the cohesive energies of 22 transition metals missed by 0.4 eV per atom on average, and a compound carries its elements' errors in proportion.", "The states at the Fermi level are averaged over about 0.1 eV.", "A label such as Zr1 counts that element's sites, in the structure's order.", "The formation energy is relative to ω-Zr (lower in r²SCAN than its usual form), bcc Mo and O₂ molecules.", "Our list of phases has no other structure of this formula, so none was compared."], "values": {"formation_energy_eV_per_atom": -1.176, "energy_above_hull_meV_per_atom": 0, "cohesive_energy_eV_per_atom": 6.32, "band_gap_eV": 0.0, "states_at_fermi_level_per_eV_per_atom": 0.62, "unenhanced_sommerfeld_coefficient_mJ_per_K2_per_mol_of_atoms": 1.46, "density_g_per_cm3": 7.55, "volume_Å3_per_atom": 17.21, "magnetic_order": "none", "dimensions_of_bonding": 3, "is_polar": false, "nearest_neighbours_Å": {"Zr–O": 2.23, "Mo–Mo": 2.67}, "neighbours": {"Zr1": "2 O at 2.23 Å (144° apart), 2 Mo at 2.93 Å and 10 Zr (2 at 3.13, 4 at 3.21 and 4 at 3.24 Å)", "Zr2": "2 O at 2.33 Å (137° apart), 4 Mo (1 at 3.03, 2 at 3.11 and 1 at 3.12 Å) and 9 Zr at 3.19 to 3.33 Å", "Mo1": "6 Mo at 2.67 Å and 6 Zr at 3.12 Å [icosahedron]", "Mo2": "4 Mo (2 at 2.67 and 2 at 2.80 Å) and 8 Zr (2 at 2.93, 2 at 3.03 and 4 at 3.11 Å) [icosahedron]", "O": "6 Zr (2 at 2.23 and 4 at 2.33 Å) [OZr₆ octahedron]"}, "lowest_mixture_of_other_formulas": [{"formula": "ZrMo2", "space_group": "Fd-3m", "share_of_atoms": 0.375, "formation_energy_eV_per_atom": -0.13, "structure_is_from": "the Materials Project"}, {"formula": "Zr2O", "space_group": "P-31m", "share_of_atoms": 0.375, "formation_energy_eV_per_atom": -1.985, "structure_is_from": "OQMD"}, {"formula": "Zr3O", "space_group": "R-3c", "share_of_atoms": 0.25, "formation_energy_eV_per_atom": -1.52, "structure_is_from": "the Materials Project"}], "energy_above_that_mixture_meV_per_atom": -3}, "structure": {"cell": {"a": 8.654, "c": 8.493}, "sites": [["Zr", "6h", 0.4539, 0.9078, 0.25], ["Zr", "12k", 0.2052, 0.4104, 0.562], ["Mo", "2a", 0, 0, 0], ["Mo", "6h", 0.1077, 0.2154, 0.25], ["O", "6g", 0.5, 0, 0]], "relaxed_in": "r²SCAN", "before_relaxation": {"source": "a calculated one from the Materials Cloud three-dimensional crystals database, as copied in the data set Massive Atomic Diversity", "space_group": "P6_3/mmc", "cell": {"a": 8.545, "c": 8.46}, "sites": [["Zr", "6h", 0.4541, 0.9082, 0.25], ["Zr", "12k", 0.2055, 0.411, 0.5616], ["Mo", "2a", 0, 0, 0], ["Mo", "6h", 0.1081, 0.2162, 0.25], ["O", "6g", 0.5, 0, 0]]}}, "notes_on_the_results": {"notes": ["No lower state came from starting with parallel or opposed spins."]}, "run_times": {"relaxation_and_ground_state": ["The learned potential PET-MAD, first guess at the structure, which DFT may not use (32 atoms): 12 s on 4 vCPUs (Intel Xeon).", "r²SCAN single point, 2 runs (32 atoms): 22 s (80 k-points, light settings) and 44 s (3×3×3 k-mesh, spin-polarised) on 4 vCPUs (AMD EPYC).", "r²SCAN single point, 12 runs: from 11 s (32 atoms, 96 k-points, light settings) to 80 s (64 atoms, 48 k-points, spin-polarised, light settings) on 16 vCPUs (AMD EPYC), summing to 5.8 min.", "r²SCAN relaxation (32 atoms, 5×5×5 k-mesh, 4 steps): 21 s on 16 vCPUs (AMD EPYC).", "r²SCAN single point with band energies (32 atoms, 5×5×5 k-mesh, bands at 58 k-points): 34 s on 16 vCPUs (AMD EPYC).", "Together these used 1.9 vCPU-hours."]}}